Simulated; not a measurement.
{"formula": "Ca3Zn4Sn2", "space_group": "C2/m", "property": "relaxed structure and formation energy", "method": {"name": "r²SCAN", "program": "dft", "known_error": "On alloys and other crystals with few anions or none in our tests, it missed measured formation enthalpies by 0.05 eV per atom and volumes by 1.5% on average. Its competing phases and elements may have used any of our builds. Put on one zero, their energies agreed within 0.13 meV per atom in nine of ten, but about one magnetic run in fifty ended in another state."}, "notes": ["The values with spin–orbit coupling rest on a further run, with no atom moved. All the others leave it out.", "The hull is built from a list of measured and predicted phases of these elements, in the same method. Most of those were relaxed by a learned potential and then loosely by DFT, which in a few left the potential's cell as it was.", "The states at the Fermi level are averaged over about 0.1 eV.", "A label such as Ca1 counts that element's sites, in the structure's order.", "The formation energy is relative to fcc Ca, hcp Zn and grey Sn.", "Our list of phases has no other structure of this formula, so none was compared.", "r²SCAN puts grey tin, the reference for Sn, about 0.1 eV per atom too far below white tin, the metal (against the real difference in Mehl et al., arXiv:2010.07168). So a metal's formation energy can be about 0.1 eV too high for each Sn atom, as our fit to measured intermetallics also finds, with a wide scatter. That changes its energy above the hull only where elemental Sn is a competing phase."], "values": {"formation_energy_eV_per_atom": -0.483, "energy_above_hull_meV_per_atom": 27, "cohesive_energy_eV_per_atom": 2.56, "band_gap_eV": 0.0, "states_at_fermi_level_per_eV_per_atom": 0.3, "unenhanced_sommerfeld_coefficient_mJ_per_K2_per_mol_of_atoms": 0.71, "density_g_per_cm3": 4.93, "volume_Å3_per_atom": 23.16, "magnetic_order": "none", "formation_energy_with_spin_orbit_eV_per_atom": -0.484, "band_gap_with_spin_orbit_eV": 0.0, "states_at_fermi_level_with_spin_orbit_per_eV_per_atom": 0.3, "dimensions_of_bonding": 3, "is_polar": false, "nearest_neighbours_Å": {"Zn–Zn": 2.49, "Zn–Sn": 2.7, "Ca–Zn": 3.13}, "neighbours": {"Ca1": "8 Zn (2 at 3.23, 4 at 3.24 and 2 at 3.43 Å), 4 Sn at 3.24 Å and 2 Ca at 3.81 Å", "Ca2": "8 Zn at 3.13 to 3.35 Å, 4 Sn (1 at 3.24, 2 at 3.26 and 1 at 3.36 Å) and 2 Ca at 3.81 and 3.85 Å", "Zn1": "1 Zn at 2.49 Å, 2 Sn at 2.70 Å and 6 Ca at 3.19 to 3.43 Å", "Zn2": "2 Zn at 2.54 Å, 1 Sn at 2.74 Å and 6 Ca at 3.13 to 3.35 Å", "Sn": "3 Zn (2 at 2.70 and 1 at 2.74 Å) and 6 Ca (3 at 3.24, 2 at 3.26 and 1 at 3.36 Å)"}, "lowest_mixture_of_other_formulas": [{"formula": "CaZnSn", "space_group": "P6_3mc", "share_of_atoms": 0.5, "formation_energy_eV_per_atom": -0.59, "structure_is_from": "the Materials Project"}, {"formula": "CaZn5", "space_group": "P6/mmm", "share_of_atoms": 0.333, "formation_energy_eV_per_atom": -0.263, "structure_is_from": "the Materials Project"}, {"formula": "Ca2Sn", "space_group": "Pnma", "share_of_atoms": 0.167, "formation_energy_eV_per_atom": -0.766, "structure_is_from": "the Materials Project"}], "energy_above_that_mixture_meV_per_atom": 27}, "structure": {"cell": {"a": 10.984, "b": 4.55, "c": 8.902, "beta": 110.42}, "sites": [["Ca", "2a", 0, 0, 0], ["Ca", "4i", 0.3336, 0, 0.3299], ["Zn", "4i", 0.0606, 0, 0.4052], ["Zn", "4i", 0.2816, 0, 0.961], ["Sn", "4i", 0.3899, 0, 0.726]], "relaxed_in": "r²SCAN", "before_relaxation": {"source": "a guess, made by putting other elements into a known structure and scaling its cell", "space_group": "C2/m", "cell": {"a": 11.205, "b": 4.481, "c": 8.929, "beta": 109.1}, "sites": [["Ca", "2a", 0, 0, 0], ["Ca", "4i", 0.3273, 0, 0.3483], ["Zn", "4i", 0.0416, 0, 0.3721], ["Zn", "4i", 0.2756, 0, 0.9309], ["Sn", "4i", 0.395, 0, 0.728]]}}, "notes_on_the_results": {"notes": ["DFT reaches this structure both by itself and after a learned potential has taken the relaxation's first steps. No distortion of lower symmetry was looked for, except any that an order of spins or orbitals brings, so the crystal may be unstable against one.", "The relaxed crystal is itself among the listed phases, one from Alexandria.", "No lower state came from starting with parallel spins."]}, "run_times": {"relaxation_and_ground_state": ["The learned potential PET-MAD, first guess at the structure, which DFT may not use (9 atoms): 11 s on 4 vCPUs (AMD EPYC).", "r²SCAN single point, 3 runs (9 atoms): from 14 s (180 k-points, light settings) to 20 s (50 k-points, spin-polarised) on 4 vCPUs (Intel Xeon), summing to 51 s.", "r²SCAN single point, 3 runs (9 atoms): from 5 s (180 k-points, spin-polarised, light settings) to 6 s (480 k-points) on 16 vCPUs (AMD EPYC), summing to 17 s.", "r²SCAN relaxation, 3 runs (9 atoms, 5 steps): from 8 s (72 k-points) to 16 s (192 k-points) on 16 vCPUs, summing to 39 s.", "r²SCAN single point with band energies (9 atoms, 240 k-points, bands at 264 k-points): 12 s on 16 vCPUs (AMD EPYC).", "r²SCAN single point with density of states (9 atoms, 100 k-points, 800-point k-mesh for the density of states): 10 s on 16 vCPUs (AMD EPYC).", "r²SCAN+SOC single point with density of states (9 atoms, 100 k-points, 800-point k-mesh for the density of states): 32 s on 16 vCPUs (AMD EPYC).", "Together these used 33 vCPU-minutes."]}}